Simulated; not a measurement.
{"formula": "Mg3Hf2ZrN6", "space_group": "C2/m", "property": "refractive index and optical absorption", "method": {"name": "r²SCAN by independent particles, moved to HSE06's gap, without excitons, local fields, phonons or spin–orbit coupling", "program": "dft", "known_error": "In our tests on 54 crystals with direct gaps over 1.2 eV, it missed the refractive index measured below the gap by 3% on average, while Abbe numbers were about a quarter too high, and absorption near the edge was often only half the measured."}, "notes": ["The onsets share the error of HSE06's gap. In our tests on 150 semiconductors to which it gave 1 to 4 eV, HSE06 missed the measured gap by 0.3 eV on average, and was up to about 1 eV too narrow in ionic ones.", "Coordinates of k are in the reciprocal axes of the conventional cell.", "The remaining notes are on the crystal's structure and ground state.", "The gap in r²SCAN is typically 20 to 30% too narrow, by our tests."], "values": {"refractive_index_at_long_wavelengths": 2.62, "electronic_permittivity": 6.89, "refractive_index_at_589_nm": 2.79, "refractive_index_at_589_nm_by_polarisation": {"perpendicular to the ab plane": 2.63, "along a": 2.87, "along b": 2.87}, "birefringence_at_long_wavelengths": 0.205, "birefringence_at_589_nm": 0.242, "abbe_number": null, "onset_of_direct_absorption_at_1_per_μm_eV": 3.3, "onset_above_band_gap_eV": 1.17, "onset_of_direct_absorption_at_10_per_μm_eV": 3.37, "direct_absorption_at_589_nm_per_μm": 0, "efficiency_of_an_ideal_solar_cell_0.5_μm_thick_by_direct_absorption_percent": 1.4}, "structure": {"cell": {"a": 5.529, "b": 9.576, "c": 5.443, "beta": 109.79}, "sites": [["Mg", "2a", 0, 0, 0], ["Mg", "4g", 0, 0.333, 0], ["Hf", "4h", 0, 0.1667, 0.5], ["Zr", "2d", 0, 0.5, 0.5], ["N", "4i", 0.2437, 0, 0.7377], ["N", "8j", 0.2468, 0.3322, 0.7372]], "relaxed_in": "r²SCAN", "starting_structure": "a calculated one from the Alexandria database"}, "ground_state": {"method": "r²SCAN", "program": "dft", "energy_above_hull_meV_per_atom": 13, "magnetic_order": "none"}, "notes_on_the_results": {"notes": ["Every transition is moved up by 0.65 eV, which makes the least direct gap 2.73 eV, as in HSE06. The band gap in HSE06 is 2.12 eV, and without phonons nothing is absorbed between the two.", "The transition across r²SCAN's least direct gap, at the zone-boundary point k = (0.5, 0.5, −0.5), is forbidden or nearly so: its Kane energy 2|p|²/m is under 0.01 eV. The first transition at that point whose mean Kane energy is 1 eV or more lies 0.58 eV higher.", "Direct absorption that is under 1 per μm, but can still matter in a thick piece, begins at the least direct gap of 2.73 eV.", "The polarisations' onsets lie close together: their spread, from where one reaches 1 per μm to where all do, is 0.01 eV.", "Up to 10 eV, the mean ε₂, smoothed, has peaks of 12 at 4.6 eV, 7.8 at 8.2 eV and 8.4 at 9.6 eV.", "The mean index rises by 0.1551 from 656 to 486 nm, for an Abbe number of 11.6, which doesn't count, since the crystal absorbs at or near those wavelengths.", "Sunlight (AM1.5G) offers 12.0 mA/cm² above the band gap of 2.12 eV, of which a film 500 nm thick on a mirror, with no reflection at its front, absorbs 0.9 by direct transitions. With only the radiative loss of a perfect absorber with that gap, a film's efficiency would be 1.4%. With so indirect a gap a real film also absorbs with a phonon's help, as silicon does, and could be far more efficient."]}, "run_times": {"this_property": ["HSE06 single point with band energies (12 atoms, 80 k-points, bands at 4 k-points): 21 s on 16 vCPUs (AMD EPYC).", "r²SCAN single point with independent-particle optics, 2 runs (12 atoms, 5×5×5 k-mesh): 16 s (1 k-point for the optics, 32 empty bands) and 9.4 min (47 empty bands) on 4 vCPUs (AMD EPYC).", "Together these used 44 vCPU-minutes."]}}